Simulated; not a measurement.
{"formula": "NaMnCl4", "space_group": "C2/c", "property": "effective masses", "method": {"name": "r²SCAN+U+rVV10 without spin–orbit coupling or phonons, as the bare bands' conductivity masses, averaged over each edge's carriers at 300 K", "program": "The DFT code and BoltzTraP2 26.3.1"}, "notes": ["A carrier's mass is the harmonic mean over directions.", "The distance to the next band is the least at one k-point, among the states within 0.1 eV of the edge.", "The masses are averaged over magnetic domains.", "The moments are held in their order, which a real crystal may have lost at 300 K. Another order, even of nearly the same energy, can halve or double a heavy mass.", "These masses can depend strongly on the U, and with the same U two codes differed by a quarter in one of our tests. Real carriers in such a crystal may hop as small polarons, which are left out.", "The remaining notes are on the crystal's structure and ground state.", "In our tests on five chlorides and bromides, the gap in r²SCAN with a U was up to 1.5 eV too narrow.", "r²SCAN+U+rVV10 can choose the wrong magnetic order, or give one to a crystal that really has none."], "caution": "Some of these results are doubtful; see the notes after them.", "values": {"electron_mass_mₑ": 6.0, "electron_masses_by_direction_mₑ": {"at 5° from a": 2.5, "along b": 14, "at 5° from the normal to the ab plane": 28}, "electron_mass_within_layers_mₑ": 6.5, "electron_density_of_states_mass_mₑ": 6.5, "effective_density_of_conduction_states_at_300_K_per_cm3": 4.1e+20, "distance_to_the_next_conduction_band_of_its_spin_eV": 0.0, "hole_mass_mₑ": 5.3, "hole_masses_by_direction_mₑ": {"along b": 3.2, "at 5° from c": 4.5, "at 5° from the normal to the bc plane": 31}, "hole_mass_within_layers_mₑ": 5.7, "hole_density_of_states_mass_mₑ": 5.6, "effective_density_of_valence_states_at_300_K_per_cm3": 3.3e+20, "distance_to_the_next_valence_band_of_its_spin_eV": 0.01}, "structure": {"cell": {"a": 15.344, "b": 3.746, "c": 11.657, "beta": 122.59}, "sites": [["Na", "4e", 0, 0.2426, 0.25], ["Mn", "4c", 0.25, 0.25, 0], ["Cl", "8f", 0.0849, 0.2557, 0.955], ["Cl", "8f", 0.2033, 0.1727, 0.3323]], "relaxed_in": "r²SCAN+U+rVV10 (U = 1.7 eV on Mn)", "starting_structure": "a calculated one from the Alexandria database"}, "ground_state": {"method": "r²SCAN+U+rVV10", "program": "dft", "energy_above_hull_meV_per_atom": 7, "magnetic_order": "antiferromagnetic"}, "notes_on_the_results": {"notes": ["The gap of these bands, 1.44 eV, is well under HSE06's, 2.50, but HSE06 can overstate the gaps of such compounds, so either may be the nearer.", "The magnetic cell is twice as large as the crystal's primitive cell. That folds the bands, so the next band can be the same one, brought from another wavevector.", "The remaining notes are on the crystal's structure and ground state.", "Learned potentials relaxed some other structures of this formula and put them higher, and DFT didn't calculate them, so one may still be lower."], "on_the_method": {"known_error": "We have no test on magnets or on bands as narrow as its electrons' and holes', whose masses depend strongly on the functional and the U, and whose real carriers often hop as small polarons."}}, "run_times": {"this_property": ["r²SCAN+U+rVV10 single point with band energies, 5 runs (24 atoms, 72 k-points, spin-polarised): from 43 s (bands at 58 k-points) to 2.2 min (bands at 320 k-points) on 16 vCPUs (AMD EPYC), summing to 7.0 min.", "BoltzTraP2, band interpolation and Boltzmann transport (24 atoms, 24 bands, 339 irreducible k-points): 9 s on 4 vCPUs (Intel Xeon).", "Together these used 1.9 vCPU-hours."]}}